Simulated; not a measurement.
{"formula": "Rb2TlV2F7", "space_group": "I4/mmm", "property": "refractive index and optical absorption", "method": {"name": "r²SCAN+U by independent particles, moved to HSE06's gap, without excitons, local fields, phonons or spin–orbit coupling", "program": "dft", "known_error": "We have no test on magnets, and in our tests on 54 other crystals with direct gaps over 1.2 eV, it missed the refractive index measured below the gap by 3% on average."}, "notes": ["In a magnet one shift for all transitions is crude, and those within an ion's own shell, which colour many such crystals, are missing. If p, d or f levels of Tl form a band edge, spin–orbit coupling mixes them, which can brighten a weak or forbidden transition, though not one that parity forbids, and can shrink the spread between polarisations.", "The onsets share the error of HSE06's gap. In our tests on 44 magnetic insulators of 3d metals, HSE06 missed the measured gap, mostly an edge of absorption, by 0.7 eV on average, and was usually too wide.", "The remaining notes are on the crystal's structure and ground state.", "In our tests on five chlorides and bromides, the gap in r²SCAN with a U was up to 1.5 eV too narrow. We have tested no fluoride, whose gap may be several eV too narrow.", "With spin–orbit coupling a gap in r²SCAN+U is usually too narrow, so it needn't be nearer the real one than the gap without.", "r²SCAN+U can choose the wrong magnetic order, or give one to a crystal that really has none."], "caution": "Some of these results are doubtful; see the notes after them.", "structure": {"cell": {"a": 4.179, "c": 22.229}, "sites": [["Rb", "4e", 0, 0, 0.1857], ["Tl", "2a", 0, 0, 0], ["V", "4e", 0, 0, 0.4052], ["F", "2b", 0, 0, 0.5], ["F", "4e", 0, 0, 0.3118], ["F", "8g", 0, 0.5, 0.0956]], "relaxed_in": "r²SCAN+U (U = 1 eV on V)", "starting_structure": "a calculated one from the Alexandria database"}, "values": {"refractive_index_at_long_wavelengths": 1.63, "electronic_permittivity": 2.64, "refractive_index_at_589_nm": 1.65, "refractive_index_at_589_nm_by_polarisation": {"across c": 1.65, "along c": 1.64}, "birefringence_at_long_wavelengths": 0.003, "birefringence_at_589_nm": 0.006, "abbe_number": 35, "onset_of_direct_absorption_at_1_per_μm_eV": 3.57, "onset_above_band_gap_eV": 0.7, "onset_of_direct_absorption_at_10_per_μm_eV": 5.92, "direct_absorption_at_589_nm_per_μm": 0, "efficiency_of_an_ideal_solar_cell_0.5_μm_thick_by_direct_absorption_percent": 2.5}, "ground_state": {"method": "r²SCAN+U", "program": "dft", "energy_above_hull_meV_per_atom": 31, "magnetic_order": "antiferromagnetic"}, "notes_on_the_results": {"notes": ["Every transition is moved up by 0.86 eV, which makes the least direct gap 2.87 eV, as in HSE06. That is also its band gap, to within 0.02 eV.", "The transition across r²SCAN+U's least direct gap is forbidden or nearly so: its Kane energy 2|p|²/m is under 0.01 eV. No transition at that point up to 3.0 eV higher has a mean Kane energy of 1 eV.", "Direct absorption that is under 1 per μm, but can still matter in a thick piece, begins at the least direct gap of 2.87 eV.", "Some polarisation reaches 1 per μm at 3.29 eV, and at 3.87 eV all of them do, a spread of 0.58 eV. By axis, it is first reached at 3.30 eV across c and 3.87 eV along c. In between, the strongest absorption falls back to 1.0 per μm, at 3.82 eV.", "Up to 10 eV, the mean ε₂, smoothed by 0.1 eV, has peaks of 2.7 at 7.7 eV and 1.9 at 8.9 eV.", "Sunlight (AM1.5G) offers 2.6 mA/cm² above the band gap of 2.86 eV, of which a film 500 nm thick on a mirror, with no reflection at its front, absorbs 1.1. With only the radiative loss of a perfect absorber with that gap, a film's efficiency would be 2.5%.", "Spin–orbit coupling, which is left out, narrows the band gap by an estimated 0.32 eV, and may move the onsets by as much. The Abbe number would be lower, with the edge so near to blue light. A solar cell's efficiency could be far from this one."]}, "run_times": {"this_property": ["HSE06 single point with band energies (24 atoms, 36 k-points, bands at 3 k-points, spin-polarised): 3.7 min on 16 vCPUs (Intel Xeon).", "r²SCAN+U single point with independent-particle optics (24 atoms, 100 k-points, 206 bands, k·p interpolation between the k-points, spin-polarised): 98 s on 16 vCPUs (Intel Xeon).", "r²SCAN+U single point with independent-particle optics (24 atoms, 100 k-points, 1 k-point for the optics, 56 empty bands, spin-polarised): 51 s on 16 vCPUs (Intel Xeon).", "Together these used 99 vCPU-minutes."]}}